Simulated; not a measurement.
{"formula": "K3TcO2(CN)4", "space_group": "P-1", "property": "spin–orbit splittings at the band edges", "method": {"name": "r²SCAN with spin–orbit coupling", "program": "dft", "known_error": "In our tests on 11 semiconductors with no atom heavier than tellurium, r²SCAN's split-off energies were typically 5% under the measured ones (in Carrier and Wei, arXiv:cond-mat/0403409), while its gaps are usually too narrow, and its spin splittings have had only one test against measurement (Sakano et al., arXiv:1205.3005)."}, "notes": ["The bands, and so the gap, were made self-consistent with spin–orbit coupling, with no atom moved.", "The crystal has an inversion, which with time reversal keeps every level twofold, so no band's spins are split.", "Coordinates of k are in the reciprocal axes of the conventional cell.", "The remaining notes are on the crystal's structure and ground state.", "The gap in r²SCAN is typically 20 to 30% too narrow, by our tests."], "values": {"r²SCAN_gap_without_the_coupling_eV": 2.59, "r²SCAN_gap_with_the_coupling_eV": 2.57, "valence_top_at": "zone-boundary point k = (0.5, 0, 0)", "conduction_bottom_at": "zone-boundary point k = (0.5, 0, 0)", "valence_spin_splitting_meV": 0, "valence_spin_splitting_coefficient_α_eV_Å": 0, "conduction_spin_splitting_meV": 0, "conduction_spin_splitting_coefficient_α_eV_Å": 0}, "structure": {"cell": {"a": 6.285, "b": 6.979, "c": 7.447, "alpha": 108.07, "beta": 109.95, "gamma": 104.39}, "sites": [["K", "1a", 0, 0, 0], ["K", "2i", 0.457, 0.6652, 0.3016], ["Tc", "1g", 0, 0.5, 0.5], ["C", "2i", 0.1003, 0.4012, 0.7493], ["C", "2i", 0.3267, 0.7939, 0.672], ["O", "2i", 0.1612, 0.366, 0.391], ["N", "2i", 0.1537, 0.3405, 0.8808], ["N", "2i", 0.4912, 0.0527, 0.2542]], "relaxed_in": "r²SCAN", "starting_structure": "a measured one from the Crystallography Open Database"}, "ground_state": {"method": "r²SCAN", "program": "dft", "energy_above_hull_meV_per_atom": 194, "magnetic_order": "none"}, "notes_on_the_results": {"notes": ["Without the coupling, neither edge is a threefold level that lies clear of the other bands, so no split-off energy is given."]}, "run_times": {"this_property": ["r²SCAN+SOC single point with band energies (14 atoms, 36 k-points, with a search for the band edges over many further k-points): 13 s on 16 vCPUs (AMD EPYC)."]}}